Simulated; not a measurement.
{"formula": "CsUO2(SeO3)Cl", "space_group": "P2_1/c", "property": "effective masses", "method": {"name": "r²SCAN without spin–orbit coupling or phonons, as the bare bands' conductivity masses, averaged over each edge's carriers at 300 K", "program": "The DFT code and BoltzTraP2 26.3.1"}, "notes": ["A carrier's mass is the harmonic mean over directions.", "The distance to the next band is the least at one k-point, among the states within 0.1 eV of the edge.", "A density-of-states mass gives the effective density of states at 300 K, and can lie under the conductivity mass where a band isn't parabolic.", "Values are capped at 50 mₑ. A heavier mass is only rough, and the interpolation's noise can make it far too light.", "In reality an actinide's 5f bands are much changed by spin–orbit coupling and by correlation, which are left out, so the figures for any edge that is made of them are only a rough guide.", "Coordinates of k are in the reciprocal axes of the conventional cell.", "The remaining notes are on the crystal's structure and ground state.", "Where empty 5f levels set the gap, that in r²SCAN can be far narrower than a hybrid functional's, and we haven't tested it against measurement.", "With spin–orbit coupling a gap in r²SCAN is usually too narrow, so it needn't be nearer the real one than the gap without."], "caution": "Some of these results are doubtful; see the notes after them.", "values": {"electron_mass_mₑ": "over 50", "electron_masses_by_direction_mₑ": {"along a": "over 50", "along b": "over 50", "normal to the ab plane": "over 50"}, "electron_density_of_states_mass_mₑ": 30, "effective_density_of_conduction_states_at_300_K_per_cm3": 4.1e+21, "conduction_bottom_at": "zone-boundary point k = (0, 0.5, 0.5)", "distance_to_the_next_conduction_band_eV": 0.0, "hole_mass_mₑ": 5.7, "hole_masses_by_direction_mₑ": {"along a": 2.6, "along b": 13, "normal to the ab plane": 18}, "hole_density_of_states_mass_mₑ": 5.6, "effective_density_of_valence_states_at_300_K_per_cm3": 3.3e+20, "valence_top_at": "Γ", "distance_to_the_next_valence_band_eV": 0.0}, "structure": {"cell": {"a": 6.58, "b": 11.068, "c": 12.471, "beta": 119.07}, "sites": [["Cs", "4e", 0.0838, 0.003, 0.3147], ["U", "4e", 0.4105, 0.1659, 0.0537], ["Se", "4e", 0.1889, 0.6634, 0.5326], ["Cl", "4e", 0.3633, 0.1069, 0.617], ["O", "4e", 0.0887, 0.1327, 0.0787], ["O", "4e", 0.211, 0.1989, 0.8959], ["O", "4e", 0.2817, 0.7337, 0.966], ["O", "4e", 0.3354, 0.5453, 0.5096], ["O", "4e", 0.3945, 0.6331, 0.2892]], "relaxed_in": "r²SCAN", "starting_structure": "a measured one from the Crystallography Open Database"}, "ground_state": {"method": "r²SCAN", "program": "dft", "energy_above_hull_meV_per_atom": 0, "magnetic_order": "none"}, "notes_on_the_results": {"notes": ["The conduction band comes within 0.02 eV of its bottom at Γ too.", "Electrons, whose edge lies at the zone-boundary point k = (0, 0.5, 0.5): 240 mₑ along a, 5700 along b and 8400 normal to the ab plane, with a harmonic mean of 680. Their band comes within 0.02 eV of that edge at Γ, where the gap counts as direct. Their density-of-states mass, with all bands and valleys, is 30.1 mₑ. Two bands meet at the edge, to within 5 meV.", "The remaining notes are on the crystal's structure and ground state.", "The ground state's band edges weren't searched for again with spin–orbit coupling, so its gap with that may be too wide."], "on_the_method": {"known_error": "We have no test on bands as narrow as its electrons' and holes', whose masses depend strongly on the functional, and whose real carriers often hop as small polarons."}}, "run_times": {"this_property": ["r²SCAN single point with band energies, 4 runs (36 atoms, 12 k-points): from 24 s (bands at 26 k-points) to 2.1 min (bands at 320 k-points) on 16 vCPUs, summing to 4.6 min.", "r²SCAN single point with band energies (36 atoms, 12 k-points, bands at 1 k-point): 35 s on 4 vCPUs (Intel Xeon).", "BoltzTraP2, band interpolation and Boltzmann transport (36 atoms, 26 bands, 149 irreducible k-points): 8 s on 4 vCPUs (Intel Xeon).", "Together these used 77 vCPU-minutes."]}}